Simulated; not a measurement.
{"formula": "ZrNbAs", "space_group": "Pnma", "property": "Bader charges", "method": {"name": "r²SCAN, with Bader's analysis of the density", "program": "our DFT code", "known_error": "In our tests on over 100 crystals, our DFT code's and VASP's mean charges of an element differed by 0.01 e in the median, and by about 0.3 e at most, in perchlorates, where our DFT code's match a calculation with all the electrons."}, "notes": ["A Bader charge is not an oxidation state: in a salt it's usually smaller, and in an alloy it also counts how the atoms share the space.", "Our own script averages the atoms' charges, and gives any maximum of the density on a bond between two like atoms of a non-metal or metalloid to those atoms.", "Electrons between the atoms, as in an electride, count as an atom's unless the density has a maximum there."], "values": {"mean_charges_e": {"Zr": 1.3, "Nb": 0.35, "As": -1.65}, "mean_basin_volumes_Å3": {"Zr": 15.5, "Nb": 17.7, "As": 21.6}}, "structure": {"cell": {"a": 7.045, "b": 3.645, "c": 8.539}, "sites": [["Zr", "4c", 0.0433, 0.25, 0.1676], ["Nb", "4c", 0.1343, 0.25, 0.5596], ["As", "4c", 0.2539, 0.25, 0.858]], "relaxed_in": "r²SCAN", "starting_structure": "a calculated one, made by putting other elements into a structure from the Materials Project or the Crystallography Open Database and relaxing it with the learned potential PET-OMat"}, "ground_state": {"method": "r²SCAN", "program": "our DFT code", "energy_above_hull_meV_per_atom": 0, "magnetic_order": "none"}, "run_times": {"this_property": ["Our DFT code, r²SCAN single point with Bader charges (12 atoms, 400 k-points): 60 s on 4 vCPUs (AMD EPYC)."]}}